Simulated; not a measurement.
{"formula": "Sr2Ir3AuSn4", "space_group": "P-4m2", "property": "Bader charges", "method": {"name": "r²SCAN, with Bader's analysis of the density", "program": "our DFT code", "known_error": "In our tests on over 100 crystals, our DFT code's and VASP's mean charges of an element differed by 0.01 e in the median, and by about 0.3 e at most, in perchlorates, where our DFT code's match a calculation with all the electrons."}, "notes": ["Sites are numbered by element in the order of the structure's list, and are given only where an element's atoms differ by 0.05 e or more.", "A Bader charge is not an oxidation state: in a salt it's usually smaller, and in an alloy it also counts how the atoms share the space.", "Our own script averages the atoms' charges, and gives any maximum of the density on a bond between two like atoms of a non-metal or metalloid to those atoms.", "Electrons between the atoms, as in an electride, count as an atom's unless the density has a maximum there.", "The values leave out spin–orbit coupling."], "values": {"mean_charges_e": {"Sr": 1.44, "Ir": -1.34, "Au": -0.82, "Sn": 0.49}, "charges_of_unlike_sites_e": {"Ir1": -1.07, "Ir2": -1.47, "Sn1": 0.52, "Sn2": 0.52, "Sn3": 0.46}, "mean_basin_volumes_Å3": {"Sr": 18.9, "Ir": 27.7, "Au": 25.0, "Sn": 21.0}}, "structure": {"cell": {"a": 4.625, "c": 10.736}, "sites": [["Sr", "2g", 0, 0.5, 0.2482], ["Ir", "1a", 0, 0, 0], ["Ir", "2g", 0, 0.5, 0.6257], ["Au", "1b", 0.5, 0.5, 0], ["Sn", "1c", 0.5, 0.5, 0.5], ["Sn", "1d", 0, 0, 0.5], ["Sn", "2g", 0, 0.5, 0.8689]], "relaxed_in": "r²SCAN", "starting_structure": "a calculated one from the Alexandria database"}, "ground_state": {"method": "r²SCAN", "program": "our DFT code", "energy_above_hull_meV_per_atom": 67, "magnetic_order": "none"}, "run_times": {"this_property": ["Our DFT code, r²SCAN single point with Bader charges (10 atoms, 384 k-points): 33 s on 4 vCPUs (AMD EPYC)."]}}